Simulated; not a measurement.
{"formula": "Ba3Dy2P4S16", "space_group": "Pbcn", "property": "the gap in a hybrid made for molecules, with unscreened exchange at long range", "method": {"name": "a long-range corrected hybrid, starting from the crystal as relaxed in r²SCAN", "program": "dft", "settings": {"hybrid": "LC-wPBE"}, "run_in": "LC-ωPBE", "as_run": ["The DFT code calculated the crystal as relaxed in r²SCAN, with no atom moved, in LC-ωPBE, which has no exact exchange at short range and 100% at long range, on PBE."], "in_general": "CAM-B3LYP (Yanai et al., 2004) and LC-ωPBE (Vydrov and Scuseria, 2006) lack a crystal's screening. Spin–orbit coupling and zero-point motion are left out. Allowing for those, in our tests CAM-B3LYP's gaps were 1 to 3 eV too wide in semiconductors and main-group oxides, and LC-ωPBE's 4 to 5, reaching 5 and 7 with partly filled d shells. CAM-B3LYP was within about 1 eV in alkali halides and alkaline-earth fluorides. The DFT code gives the levels and the moments. Our own scripts find the band edges, taking levels between the k-mesh's points from a like hybrid of shorter range.", "caveats": ["The 4f electrons of Dy are held in the core, so these bands lack their levels, some of which may really lie inside a gap.", "Our PAW files hold the 4f electrons of Dy in the core, as those of a trivalent ion, so its 4f moments and levels are left out unless a method treats that shell by name."]}, "notes": ["The DFT code calculated the crystal as relaxed in r²SCAN, with no atom moved, in LC-ωPBE, which has no exact exchange at short range and 100% at long range, on PBE.", "The 4f electrons of Dy are held in the core, so these bands lack their levels, some of which may really lie inside a gap."], "values": {"band_gap_by_LC-ωPBE_in_eV": 8.51}, "structure": {"cell": {"a": 19.276, "b": 10.348, "c": 12.7}, "sites": [["Ba", "4c", 0, 0.117, 0.25], ["Ba", "8d", 0.2271, 0.2106, 0.6083], ["Dy", "8d", 0.0733, 0.372, 0.8875], ["P", "8d", 0.1025, 0.4954, 0.1399], ["P", "8d", 0.131, 0.0632, 0.9515], ["S", "8d", 0.0166, 0.388, 0.0992], ["S", "8d", 0.0322, 0.1201, 0.9149], ["S", "8d", 0.0685, 0.3206, 0.6696], ["S", "8d", 0.1469, 0.07, 0.1121], ["S", "8d", 0.15, 0.1145, 0.3941], ["S", "8d", 0.1517, 0.4341, 0.2694], ["S", "8d", 0.1673, 0.4949, 0.5144], ["S", "8d", 0.1915, 0.2087, 0.8861]], "relaxed_in": "r²SCAN", "starting_structure": "a measured one from the Crystallography Open Database"}, "notes_on_the_results": {"notes": ["Band gap (LC-ωPBE): 8.51 eV, indirect, from Γ to a point near k = (0.03, 0.27, 0.27). At their nearest, the two edges' k-points lie 0.21 Å⁻¹ apart. The least direct gap is 8.53 eV, at a point near k = (0, 0, 0.17). r²SCAN's own gap is 2.74 eV, and its least direct gap is 2.75 eV. Here k is in the reciprocal axes of the conventional cell."]}, "run_times": {"this_calculation": ["LC-ωPBE single point (100 atoms, 2 k-points): 23 min on 32 vCPUs (AMD EPYC).", "The DFT code, double-range-separated hybrid single point with band energies (100 atoms, 2 k-points, bands at 2 k-points): 57 min on 32 vCPUs (AMD EPYC).", "Together these used 43 vCPU-hours."]}}